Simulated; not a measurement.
{"formula": "Zr3ZnIn", "space_group": "P2_1/m", "property": "Bader charges", "method": {"name": "r²SCAN, with Bader's analysis of the density", "program": "our DFT code", "known_error": "In our tests on over 100 crystals, our DFT code's and VASP's mean charges of an element differed by 0.01 e in the median, and by about 0.3 e at most, in perchlorates, where our DFT code's match a calculation with all the electrons."}, "notes": ["Sites are numbered by element in the order of the structure's list, and are given only where an element's atoms differ by 0.05 e or more.", "A Bader charge is not an oxidation state: in a salt it's usually smaller, and in an alloy it also counts how the atoms share the space.", "Our own script averages the atoms' charges, and gives any maximum of the density on a bond between two like atoms of a non-metal or metalloid to those atoms.", "Electrons between the atoms, as in an electride, count as an atom's unless the density has a maximum there."], "values": {"mean_charges_e": {"Zr": 0.79, "Zn": -1.07, "In": -1.3}, "charges_of_unlike_sites_e": {"Zr1": 0.6, "Zr2": 0.92, "Zr3": 0.86}, "mean_basin_volumes_Å3": {"Zr": 19.1, "Zn": 20.7, "In": 26.8}}, "structure": {"cell": {"a": 5.782, "b": 4.903, "c": 7.677, "beta": 105.71}, "sites": [["Zr", "2e", 0.1481, 0.25, 0.4919], ["Zr", "2e", 0.308, 0.25, 0.924], ["Zr", "2e", 0.7288, 0.25, 0.7385], ["Zn", "2e", 0.9475, 0.25, 0.1171], ["In", "2e", 0.5948, 0.25, 0.3144]], "relaxed_in": "r²SCAN", "starting_structure": "a calculated one from the Alexandria database"}, "ground_state": {"method": "r²SCAN", "program": "our DFT code", "energy_above_hull_meV_per_atom": 70, "magnetic_order": "none"}, "run_times": {"this_property": ["Our DFT code, r²SCAN single point with Bader charges (10 atoms, 400 k-points): 17 s on 16 vCPUs (AMD EPYC)."]}}